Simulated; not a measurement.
{"formula": "MnP2O7", "space_group": "P-1", "property": "band gap", "method": {"name": "HSE06, without phonons or spin–orbit coupling", "program": "dft", "known_error": "In our tests on 44 magnetic insulators of 3d metals, HSE06 missed the measured gap, mostly an edge of absorption, by 0.7 eV on average, and was usually too wide."}, "notes": ["The least direct gap is taken within one spin.", "HSE06's band edges were sought on its k-mesh, at points where the ground state's bands lie at or near their edges, and where its own levels pointed to a narrower gap. So a place that symmetry doesn't fix is usually taken from those bands, and is only rough.", "Excitations within a partly filled d shell can absorb light far below this gap.", "Coordinates of k are in the reciprocal axes of the conventional cell.", "The remaining notes are on the crystal's structure and ground state.", "r²SCAN+U can choose the wrong magnetic order, or give one to a crystal that really has none."], "caution": "The crystal's structure or ground state is in some doubt; see the notes after the results.", "structure": {"cell": {"a": 4.83, "b": 6.637, "c": 8.211, "alpha": 66.85, "beta": 89.54, "gamma": 89.42}, "sites": [["Mn", "2i", 0.2455, 0.2243, 0.238], ["P", "2i", 0.2514, 0.1036, 0.6584], ["P", "2i", 0.2664, 0.4424, 0.8239], ["O", "2i", 0.0535, 0.9565, 0.3123], ["O", "2i", 0.0786, 0.6377, 0.7296], ["O", "2i", 0.1527, 0.2823, 1.0002], ["O", "2i", 0.2798, 0.3206, 0.6929], ["O", "2i", 0.35, 0.1753, 0.4688], ["O", "2i", 0.4362, 0.4918, 0.1631], ["O", "2i", 0.4385, 0.9295, 0.7888]], "relaxed_in": "r²SCAN+U (U = 1.7 eV on Mn)", "starting_structure": "a calculated one from the Materials Project"}, "values": {"band_gap_eV": 3.6, "gap_type": "indirect", "valence_top_at": "near k = (0.33, 0.33, 0.49)", "conduction_bottom_at": "near k = (0.36, 0.4, 0.01)", "least_direct_gap_eV": 3.67, "least_direct_gap_at": "near k = (0.27, 0.28, 0.08)", "sizes_of_the_largest_moments_within_atomic_spheres_μB": {"Mn": 2.58}}, "ground_state": {"method": "r²SCAN+U", "program": "dft", "energy_above_hull_meV_per_atom": 9, "band_gap_eV": 2.33, "magnetic_order": "ferromagnetic", "kind_of_order_is_decided_in_this_method": false}, "notes_on_the_results": {"notes": ["Both edges belong to the majority spin.", "The remaining notes are on the crystal's structure and ground state.", "The crystal lies 9 meV per atom above another structure of this formula, one from the Materials Project in space group P-1 too but with its atoms arranged differently.", "The magnetic order is undecided, since the lowest states are too close to rank with confidence.", "The gap depends on the order: in r²SCAN+U and on the same k-points, another state, with opposed spins and no net moment, has a gap that is 0.09 eV wider."]}, "run_times": {"this_property": ["HSE06 single point with band energies (20 atoms, 45 k-points, bands at 12 k-points, spin-polarised): 60 s on 16 vCPUs (AMD EPYC)."]}}